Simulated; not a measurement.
{"material": "amorphous Si₀.₆Ti₀.₄O₂ on Si", "family": "amorphous insulators on silicon, germanium and other cubic channels", "design": {"channel": "Si", "host": "Si", "guest": "Ti", "share": 0.4, "nitrogen": 0}, "what": "one periodic stack of amorphous Si₀.₆Ti₀.₄O₂ and Si(001), with two interfaces", "formula": "Ti16O96Si112", "method": "A stack is periodic, with two abrupt interfaces on Si(001), and has no native oxide, interlayer, hydrogen or fixed charge. The insulator has just enough extra anions to take the electrons of the faces' cut bonds. The insulator was melted and quenched between the faces by the learned potential PET-MAD, with every mass set to 25 u, under restraints that keep the channel whole, its back bonds free of anions, the anions apart and the film unpolarised. Then r²SCAN relaxed it for up to about eight steps at one k-point, with the channel's inner planes held, and lined up the two sides by the potentials at their atoms. The insulator's edges are medians over 6 cells of the glass alone, which PET-MAD quenched and r²SCAN relaxed. They are from PBE0 with 1/ε∞ of exact exchange, in one snapshot of PET-MAD's zero-point and 300 K vibrations. The channel's edges are HSE06's at r²SCAN's lattice, with the valence edge raised as spin–orbit coupling raises r²SCAN's. The code is our DFT code, but for the channel's lattice and spin–orbit shift and the glass's ε∞, which are VASP's.", "check_against_measurements": {"summary": "This method failed its check, against internal photoemission from one group on 12 channels and photoemission from seven groups on silicon. Between channels, a change in the insulator's conduction edge over the channel's valence edge was 0.68 eV off (root mean square), where 0.5 was allowed and predicting no change gives 0.70. A change of insulator was 0.69 eV off for electrons, against 0.64, and 0.87 for holes, against 0.92. Without silica, both were about twice as far off as predicting no change. Against internal photoemission, the conduction edges of insulators other than silica lay 0.5 eV too low on silicon, on average, and 0.5 eV too high on germanium. Barriers for holes were 0.7 eV too high on average, and Al₂O₃'s and HfO₂'s on silicon 0.9 to 2.3 eV too high. Nine of the alloy channels weren't compared, SiGe among them. The channel's gap, which the barrier for electrons subtracts, is unchecked, as are the density, the permittivity and the bonds.", "properties": {}}, "caveats": ["The potential feels no long-range field, and it sets where the ions near the interface end up, and so the interface's dipole. Melting eight pairs again in r²SCAN moved their mean barriers by up to 0.7 eV, and the standard errors leave that out.", "A stack has a gap if r²SCAN gives it over 0.3 eV at its one k-point. The others are averaged in, and the mean is unsound if they are the majority.", "By our own rule, a cell is partly crystallised if its cations' strongest Bragg peak is over half a perfect crystal's. Glassy ones have 0.15 to 0.4 of it, and some lie between.", "The hybrid's gaps of these glasses can miss those of real films by about 2 eV either way. Silica's is 9.9 eV against a measured 8.9 (Afanas'ev and Stesmans, 2000)."], "against_photoemission": "This very pair wasn't compared. In the check's Si₀.₆Hf₀.₄O₂ on Si, the insulator's conduction edge over the channel's valence edge is 0.28 eV above one group's measured value, and the barrier for holes is 1.22 eV above one group's measured value. In the check's SiO₂ on Si, the insulator's conduction edge over the channel's valence edge is 0.11 eV below the median of 3 series of measurements (whose values span 0.2 eV), and the barrier for holes is 1.13 eV above the median of 5 series of measurements (whose values span 0.5 eV). This design may miss by another amount.", "this_stack": {"electron_barrier_ev": 2.227, "hole_barrier_ev": 3.72, "r2scan_gap_at_one_k_point_ev": 0.718}, "mean_of_all_stacks": {"electron_barrier_ev": null, "hole_barrier_ev": null, "percent_with_a_gap": 40.0}, "partly_crystallised": false, "strongest_bragg_peak_of_the_cations": 0.224, "mean_atom_of_the_channel_faces": {"bonds_to_insulator_anions": 1.938, "bonds_to_insulator_cations": 0.0, "bonds_along_the_face": 0.0, "share_with_under_four_bonds": 0.062}, "largest_force_left_ev_angstrom": 0.024, "quench_ps": 13.8, "structure_from_learned_potential": {"lattice_angstrom": [[10.88, 0.0, 0.0], [0.0, 10.88, 0.0], [0.0, 0.0, 32.512]], "sites_fractional": [["Si", 0.9811, 0.9657, 0.4146], ["Si", 0.2793, 0.2734, 0.4099], ["Si", 0.0036, 0.5, 0.4077], ["Si", 0.2175, 0.6923, 0.4229], ["Si", 0.4694, 0.0024, 0.4233], ["Si", 0.7996, 0.2935, 0.4225], ["Si", 0.4776, 0.4741, 0.4064], ["Si", 0.7656, 0.7695, 0.4196], ["Si", 0.1295, 0.372, 0.3708], ["Si", 0.3878, 0.1301, 0.3721], ["Si", 0.1304, 0.8573, 0.378], ["Si", 0.368, 0.626, 0.3748], ["Si", 0.6438, 0.3747, 0.3777], ["Si", 0.878, 0.1279, 0.3804], ["Si", 0.6115, 0.8772, 0.3828], ["Si", 0.8707, 0.6327, 0.3745], ["Si", 0.9981, 0.2445, 0.334], ["Si", 0.2509, 0.9975, 0.336], ["Si", 0.0013, 0.75, 0.3333], ["Si", 0.251, 0.5001, 0.3317], ["Si", 0.511, 0.2568, 0.3335], ["Si", 0.7435, 0.0019, 0.3386], ["Si", 0.5004, 0.7531, 0.3361], ["Si", 0.7514, 0.5047, 0.3336], ["Si", 0.125, 0.125, 0.2928], ["Si", 0.375, 0.375, 0.2928], ["Si", 0.125, 0.625, 0.2928], ["Si", 0.375, 0.875, 0.2928], ["Si", 0.625, 0.125, 0.2928], ["Si", 0.875, 0.375, 0.2928], ["Si", 0.625, 0.625, 0.2928], ["Si", 0.875, 0.875, 0.2928], ["Si", 0.0, 0.0, 0.251], ["Si", 0.25, 0.25, 0.251], ["Si", 0.0, 0.5, 0.251], ["Si", 0.25, 0.75, 0.251], ["Si", 0.5, 0.0, 0.251], ["Si", 0.75, 0.25, 0.251], ["Si", 0.5, 0.5, 0.251], ["Si", 0.75, 0.75, 0.251], ["Si", 0.125, 0.375, 0.2091], ["Si", 0.375, 0.125, 0.2091], ["Si", 0.125, 0.875, 0.2091], ["Si", 0.375, 0.625, 0.2091], ["Si", 0.625, 0.375, 0.2091], ["Si", 0.875, 0.125, 0.2091], ["Si", 0.625, 0.875, 0.2091], ["Si", 0.875, 0.625, 0.2091], ["Si", 0.0, 0.25, 0.1673], ["Si", 0.25, 0.0, 0.1673], ["Si", 0.0, 0.75, 0.1673], ["Si", 0.25, 0.5, 0.1673], ["Si", 0.5, 0.25, 0.1673], ["Si", 0.75, 0.0, 0.1673], ["Si", 0.5, 0.75, 0.1673], ["Si", 0.75, 0.5, 0.1673], ["Si", 0.125, 0.125, 0.1255], ["Si", 0.375, 0.375, 0.1255], ["Si", 0.125, 0.625, 0.1255], ["Si", 0.375, 0.875, 0.1255], ["Si", 0.625, 0.125, 0.1255], ["Si", 0.875, 0.375, 0.1255], ["Si", 0.625, 0.625, 0.1255], ["Si", 0.875, 0.875, 0.1255], ["Si", 0.0037, 0.0015, 0.0826], ["Si", 0.2492, 0.2484, 0.0835], ["Si", 0.998, 0.5059, 0.0837], ["Si", 0.2503, 0.7469, 0.0821], ["Si", 0.4974, 0.0063, 0.0839], ["Si", 0.7523, 0.2455, 0.0823], ["Si", 0.503, 0.5018, 0.0819], ["Si", 0.7497, 0.7447, 0.0841], ["Si", 0.1295, 0.3839, 0.0444], ["Si", 0.3728, 0.1272, 0.0392], ["Si", 0.1253, 0.873, 0.04], ["Si", 0.3809, 0.6293, 0.0383], ["Si", 0.6267, 0.3702, 0.0404], ["Si", 0.8859, 0.1292, 0.0387], ["Si", 0.626, 0.8772, 0.0463], ["Si", 0.8701, 0.6222, 0.039], ["Si", 0.9941, 0.2866, 0.9997], ["Si", 0.2679, 0.9804, 0.998], ["Si", 0.975, 0.7708, 0.9992], ["Si", 0.2733, 0.478, 0.9998], ["Si", 0.4789, 0.2728, 0.9974], ["Si", 0.7727, 0.9735, 0.0051], ["Si", 0.4854, 0.7878, 0.0003], ["Si", 0.7692, 0.4699, 0.997], ["Si", 0.8696, 0.0967, 0.8954], ["Ti", 0.6478, 0.2985, 0.6003], ["O", 0.2288, 0.7184, 0.911], ["O", 0.9079, 0.0067, 0.6171], ["O", 0.5568, 0.1138, 0.6922], ["O", 0.2017, 0.0382, 0.9573], ["Si", 0.1561, 0.5614, 0.7634], ["Si", 0.6651, 0.7145, 0.5928], ["O", 0.3407, 0.723, 0.6783], ["Si", 0.1271, 0.6277, 0.9314], ["Si", 0.6819, 0.9833, 0.8043], ["O", 0.6574, 0.6356, 0.8772], ["Ti", 0.4624, 0.7615, 0.7134], ["Si", 0.667, 0.6276, 0.4989], ["O", 0.3507, 0.6355, 0.5419], ["O", 0.9457, 0.5235, 0.656], ["O", 0.4092, 0.9065, 0.7278], ["O", 0.6513, 0.3222, 0.5437], ["O", 0.7532, 0.1891, 0.7251], ["Ti", 0.6764, 0.5121, 0.8386], ["O", 0.2078, 0.9191, 0.6648], ["O", 0.6194, 0.7722, 0.6911], ["Ti", 0.4457, 0.2091, 0.7173], ["Ti", 0.7678, 0.0157, 0.5831], ["Si", 0.3779, 0.6619, 0.5907], ["O", 0.2713, 0.2189, 0.5676], ["O", 0.1967, 0.531, 0.961], ["O", 0.7276, 0.4938, 0.4924], ["Si", 0.3563, 0.6952, 0.8866], ["O", 0.3729, 0.33, 0.6855], ["Ti", 0.1925, 0.0453, 0.8445], ["Ti", 0.7628, 0.2616, 0.8359], ["O", 0.8449, 0.4994, 0.8391], ["O", 0.8149, 0.9143, 0.8067], ["O", 0.9094, 0.3972, 0.4289], ["O", 0.294, 0.7049, 0.4656], ["O", 0.3542, 0.0268, 0.8607], ["O", 0.0319, 0.7126, 0.9573], ["O", 0.6813, 0.135, 0.6066], ["Si", 0.1102, 0.1341, 0.9337], ["O", 0.3089, 0.8876, 0.8012], ["Ti", 0.5186, 0.9883, 0.5213], ["O", 0.6497, 0.3643, 0.8611], ["O", 0.4852, 0.5522, 0.7031], ["O", 0.1926, 0.7048, 0.7708], ["O", 0.3801, 0.3776, 0.426], ["Si", 0.0044, 0.6309, 0.6838], ["Si", 0.6246, 0.1105, 0.9347], ["O", 0.0696, 0.5646, 0.7229], ["O", 0.057, 0.9957, 0.4563], ["O", 0.2778, 0.7646, 0.6041], ["O", 0.2013, 0.1036, 0.7941], ["Si", 0.3898, 0.1739, 0.5945], ["O", 0.4316, 0.5837, 0.9088], ["O", 0.7613, 0.9717, 0.6852], ["O", 0.378, 0.8843, 0.9842], ["Si", 0.4009, 0.7021, 0.5013], ["O", 0.286, 0.1076, 0.7115], ["O", 0.8511, 0.1033, 0.5423], ["O", 0.5169, 0.7161, 0.5954], ["O", 0.6075, 0.4261, 0.6426], ["O", 0.9388, 0.7413, 0.8441], ["O", 0.0779, 0.5214, 0.8034], ["O", 0.1239, 0.0277, 0.5838], ["O", 0.8925, 0.73, 0.6921], ["Ti", 0.7858, 0.4769, 0.6527], ["O", 0.9042, 0.1905, 0.8579], ["O", 0.7331, 0.633, 0.6279], ["O", 0.5494, 0.0259, 0.9041], ["O", 0.5399, 0.2163, 0.9553], ["Si", 0.477, 0.9498, 0.8694], ["O", 0.6921, 0.5127, 0.9565], ["O", 0.8448, 0.9551, 0.8817], ["O", 0.6498, 0.9846, 0.7558], ["Si", 0.2302, 0.7791, 0.6515], ["O", 0.0766, 0.1782, 0.5203], ["O", 0.4289, 0.69, 0.7662], ["O", 0.4636, 0.0829, 0.5634], ["O", 0.3265, 0.9547, 0.4343], ["O", 0.1015, 0.1263, 0.6573], ["Si", 0.7112, 0.3269, 0.7395], ["O", 0.5667, 0.7422, 0.9612], ["Si", 0.6828, 0.0617, 0.7146], ["Ti", 0.2138, 0.0418, 0.4653], ["Si", 0.1828, 0.1148, 0.549], ["Si", 0.2343, 0.0638, 0.6669], ["O", 0.7385, 0.2695, 0.467], ["Si", 0.751, 0.3548, 0.5091], ["Ti", 0.9847, 0.5816, 0.8454], ["O", 0.3671, 0.5362, 0.6167], ["O", 0.156, 0.1546, 0.8874], ["Ti", 0.4569, 0.5028, 0.755], ["O", 0.764, 0.3417, 0.786], ["O", 0.5209, 0.6211, 0.4853], ["O", 0.0521, 0.9487, 0.841], ["O", 0.6836, 0.0246, 0.9694], ["O", 0.7296, 0.7144, 0.464], ["O", 0.6886, 0.1246, 0.8204], ["O", 0.9693, 0.0834, 0.9318], ["Si", 0.9494, 0.2142, 0.5452], ["O", 0.8691, 0.8715, 0.9861], ["O", 0.6942, 0.6765, 0.5448], ["Ti", 0.5896, 0.6137, 0.9265], ["O", 0.5691, 0.9236, 0.8303], ["O", 0.4392, 0.1367, 0.769], ["O", 0.7987, 0.3627, 0.6131], ["O", 0.2873, 0.4849, 0.7602], ["O", 0.5744, 0.5266, 0.7947], ["O", 0.0557, 0.5553, 0.8956], ["Ti", 0.4484, 0.4472, 0.6557], ["Ti", 0.3256, 0.0224, 0.7636], ["O", 0.5278, 0.0507, 0.4658], ["O", 0.376, 0.3767, 0.9836], ["O", 0.6653, 0.954, 0.5381], ["O", 0.2271, 0.2, 0.4492], ["O", 0.723, 0.8475, 0.6079], ["O", 0.8686, 0.8755, 0.4272], ["O", 0.8825, 0.3773, 0.983], ["O", 0.2609, 0.0266, 0.5174], ["O", 0.34, 0.0996, 0.6341], ["O", 0.9943, 0.2249, 0.5927], ["O", 0.3249, 0.6665, 0.8387], ["O", 0.4474, 0.8393, 0.5097], ["O", 0.7426, 0.1659, 0.9102], ["O", 0.1059, 0.7032, 0.6568], ["Si", 0.0259, 0.0946, 0.6159], ["O", 0.1053, 0.592, 0.4312], ["Ti", 0.7617, 0.8113, 0.6686], ["O", 0.764, 0.4257, 0.7073], ["Si", 0.916, 0.8885, 0.8431], ["O", 0.8916, 0.3375, 0.5249], ["O", 0.556, 0.3383, 0.7402], ["Si", 0.3153, 0.7419, 0.7957], ["O", 0.4412, 0.8161, 0.8876], ["O", 0.0914, 0.2552, 0.9625], ["O", 0.4693, 0.2915, 0.6074]]}, "structure_after_r2scan": {"lattice_angstrom": [[10.88, 0.0, 0.0], [0.0, 10.88, 0.0], [0.0, 0.0, 32.512]], "sites_fractional": [["Si", 0.9786, 0.9672, 0.4156], ["Si", 0.2771, 0.2726, 0.412], ["Si", 0.0011, 0.5014, 0.4094], ["Si", 0.2121, 0.6939, 0.4234], ["Si", 0.4695, 0.0027, 0.4234], ["Si", 0.7988, 0.2961, 0.424], ["Si", 0.4719, 0.4693, 0.4047], ["Si", 0.7651, 0.772, 0.4205], ["Si", 0.1274, 0.3722, 0.3728], ["Si", 0.385, 0.1312, 0.3729], ["Si", 0.1272, 0.8584, 0.3787], ["Si", 0.365, 0.627, 0.3755], ["Si", 0.6448, 0.376, 0.3782], ["Si", 0.8765, 0.1296, 0.3816], ["Si", 0.6109, 0.8775, 0.3833], ["Si", 0.869, 0.6334, 0.3754], ["Si", 0.9979, 0.2449, 0.3346], ["Si", 0.2499, 0.9967, 0.3361], ["Si", 0.0003, 0.7494, 0.3336], ["Si", 0.2492, 0.4976, 0.3322], ["Si", 0.5093, 0.2566, 0.3339], ["Si", 0.7436, 0.0025, 0.3388], ["Si", 0.4999, 0.7527, 0.3362], ["Si", 0.7516, 0.5054, 0.3336], ["Si", 0.125, 0.125, 0.2928], ["Si", 0.375, 0.375, 0.2928], ["Si", 0.125, 0.625, 0.2928], ["Si", 0.375, 0.875, 0.2928], ["Si", 0.625, 0.125, 0.2928], ["Si", 0.875, 0.375, 0.2928], ["Si", 0.625, 0.625, 0.2928], ["Si", 0.875, 0.875, 0.2928], ["Si", 0.0, 0.0, 0.251], ["Si", 0.25, 0.25, 0.251], ["Si", 0.0, 0.5, 0.251], ["Si", 0.25, 0.75, 0.251], ["Si", 0.5, 0.0, 0.251], ["Si", 0.75, 0.25, 0.251], ["Si", 0.5, 0.5, 0.251], ["Si", 0.75, 0.75, 0.251], ["Si", 0.125, 0.375, 0.2091], ["Si", 0.375, 0.125, 0.2091], ["Si", 0.125, 0.875, 0.2091], ["Si", 0.375, 0.625, 0.2091], ["Si", 0.625, 0.375, 0.2091], ["Si", 0.875, 0.125, 0.2091], ["Si", 0.625, 0.875, 0.2091], ["Si", 0.875, 0.625, 0.2091], ["Si", 0.0, 0.25, 0.1673], ["Si", 0.25, 0.0, 0.1673], ["Si", 0.0, 0.75, 0.1673], ["Si", 0.25, 0.5, 0.1673], ["Si", 0.5, 0.25, 0.1673], ["Si", 0.75, 0.0, 0.1673], ["Si", 0.5, 0.75, 0.1673], ["Si", 0.75, 0.5, 0.1673], ["Si", 0.125, 0.125, 0.1255], ["Si", 0.375, 0.375, 0.1255], ["Si", 0.125, 0.625, 0.1255], ["Si", 0.375, 0.875, 0.1255], ["Si", 0.625, 0.125, 0.1255], ["Si", 0.875, 0.375, 0.1255], ["Si", 0.625, 0.625, 0.1255], ["Si", 0.875, 0.875, 0.1255], ["Si", 0.0031, 0.0012, 0.0831], ["Si", 0.249, 0.248, 0.0839], ["Si", 0.9978, 0.505, 0.0839], ["Si", 0.2507, 0.7462, 0.0829], ["Si", 0.4972, 0.0055, 0.0843], ["Si", 0.752, 0.2454, 0.083], ["Si", 0.5022, 0.5014, 0.0825], ["Si", 0.7499, 0.7441, 0.0845], ["Si", 0.1277, 0.3815, 0.0448], ["Si", 0.3706, 0.1249, 0.0399], ["Si", 0.1236, 0.8703, 0.0415], ["Si", 0.3792, 0.6275, 0.0391], ["Si", 0.6243, 0.3686, 0.0416], ["Si", 0.8838, 0.1279, 0.0396], ["Si", 0.6244, 0.875, 0.047], ["Si", 0.8682, 0.62, 0.0395], ["Si", 0.9911, 0.2838, 0.0008], ["Si", 0.2646, 0.9769, 0.9999], ["Si", 0.9741, 0.7687, 0.0009], ["Si", 0.2705, 0.4771, 0.001], ["Si", 0.4762, 0.271, 0.9993], ["Si", 0.7707, 0.9723, 0.0066], ["Si", 0.484, 0.7847, 0.0014], ["Si", 0.7655, 0.4679, 0.9983], ["Si", 0.8622, 0.0925, 0.8956], ["Ti", 0.6313, 0.2998, 0.6], ["O", 0.228, 0.7163, 0.9123], ["O", 0.8921, 0.0136, 0.6192], ["O", 0.5452, 0.1114, 0.6931], ["O", 0.1924, 0.0315, 0.9598], ["Si", 0.1432, 0.5604, 0.7642], ["Si", 0.6533, 0.7171, 0.5934], ["O", 0.3211, 0.7183, 0.6803], ["Si", 0.1245, 0.6269, 0.9322], ["Si", 0.6753, 0.9827, 0.8047], ["O", 0.6534, 0.6247, 0.8767], ["Ti", 0.4486, 0.758, 0.7131], ["Si", 0.6574, 0.6344, 0.499], ["O", 0.3428, 0.6373, 0.5423], ["O", 0.9322, 0.5201, 0.6573], ["O", 0.3982, 0.9031, 0.7284], ["O", 0.636, 0.3243, 0.5438], ["O", 0.7417, 0.1877, 0.7267], ["Ti", 0.6686, 0.5035, 0.8374], ["O", 0.1947, 0.9173, 0.6656], ["O", 0.6082, 0.7682, 0.6925], ["Ti", 0.4322, 0.2062, 0.7174], ["Ti", 0.7531, 0.0224, 0.5848], ["Si", 0.3661, 0.6623, 0.591], ["O", 0.2551, 0.221, 0.5686], ["O", 0.1926, 0.5293, 0.9622], ["O", 0.7107, 0.4977, 0.4932], ["Si", 0.3547, 0.6904, 0.8875], ["O", 0.3593, 0.3289, 0.6868], ["Ti", 0.1852, 0.0319, 0.8457], ["Ti", 0.7595, 0.2622, 0.8357], ["O", 0.8389, 0.4796, 0.8435], ["O", 0.8076, 0.9117, 0.8066], ["O", 0.9073, 0.4008, 0.4322], ["O", 0.2834, 0.7108, 0.4671], ["O", 0.3451, 0.0136, 0.8638], ["O", 0.0314, 0.7125, 0.9587], ["O", 0.6621, 0.1372, 0.6096], ["Si", 0.1016, 0.1253, 0.9348], ["O", 0.3017, 0.8848, 0.8019], ["Ti", 0.512, 0.9925, 0.5214], ["O", 0.6394, 0.3581, 0.8606], ["O", 0.4717, 0.5479, 0.7027], ["O", 0.1807, 0.7023, 0.7739], ["O", 0.3798, 0.3767, 0.4282], ["Si", 0.9905, 0.63, 0.6841], ["Si", 0.6199, 0.1069, 0.9362], ["O", 0.0574, 0.5676, 0.7237], ["O", 0.0531, 0.0042, 0.4571], ["O", 0.2676, 0.7658, 0.6051], ["O", 0.191, 0.0965, 0.7961], ["Si", 0.3745, 0.1743, 0.5942], ["O", 0.4276, 0.5781, 0.9104], ["O", 0.7506, 0.9699, 0.6865], ["O", 0.3758, 0.8816, 0.9861], ["Si", 0.391, 0.7084, 0.502], ["O", 0.2728, 0.1042, 0.7117], ["O", 0.8336, 0.1176, 0.5459], ["O", 0.5054, 0.7136, 0.598], ["O", 0.5921, 0.4316, 0.6409], ["O", 0.9179, 0.7319, 0.8459], ["O", 0.0637, 0.5179, 0.8039], ["O", 0.1056, 0.0337, 0.5838], ["O", 0.8781, 0.7275, 0.6933], ["Ti", 0.7714, 0.477, 0.6525], ["O", 0.8982, 0.1878, 0.8588], ["O", 0.7241, 0.6356, 0.6281], ["O", 0.5409, 0.0221, 0.9067], ["O", 0.538, 0.2141, 0.9575], ["Si", 0.4728, 0.9443, 0.8714], ["O", 0.6874, 0.5097, 0.9577], ["O", 0.8357, 0.9511, 0.8819], ["O", 0.6385, 0.9837, 0.7567], ["Si", 0.2158, 0.7774, 0.6518], ["O", 0.0579, 0.1905, 0.5223], ["O", 0.4179, 0.6871, 0.766], ["O", 0.452, 0.0884, 0.5629], ["O", 0.3297, 0.9501, 0.4356], ["O", 0.0891, 0.126, 0.6583], ["Si", 0.6977, 0.3259, 0.7396], ["O", 0.5649, 0.7385, 0.9622], ["Si", 0.6716, 0.0603, 0.7154], ["Ti", 0.2134, 0.0384, 0.4645], ["Si", 0.1642, 0.1206, 0.5486], ["Si", 0.2214, 0.062, 0.6666], ["O", 0.7355, 0.2719, 0.4686], ["Si", 0.738, 0.3602, 0.5098], ["Ti", 0.9726, 0.574, 0.8469], ["O", 0.3488, 0.5374, 0.6174], ["O", 0.1477, 0.141, 0.8884], ["Ti", 0.4438, 0.4985, 0.7545], ["O", 0.7513, 0.3476, 0.786], ["O", 0.5121, 0.6328, 0.4852], ["O", 0.0445, 0.9339, 0.8424], ["O", 0.6806, 0.0215, 0.9709], ["O", 0.7265, 0.7191, 0.4653], ["O", 0.6859, 0.1242, 0.8203], ["O", 0.9597, 0.0773, 0.9329], ["Si", 0.934, 0.2272, 0.5482], ["O", 0.8688, 0.8707, 0.9886], ["O", 0.6824, 0.6811, 0.5456], ["Ti", 0.5863, 0.6103, 0.9267], ["O", 0.5653, 0.924, 0.8322], ["O", 0.4242, 0.1349, 0.7695], ["O", 0.7836, 0.3597, 0.6143], ["O", 0.2737, 0.4832, 0.7608], ["O", 0.5594, 0.5213, 0.7949], ["O", 0.051, 0.5559, 0.8964], ["Ti", 0.4326, 0.4443, 0.6547], ["Ti", 0.3118, 0.0195, 0.7634], ["O", 0.5263, 0.0516, 0.4666], ["O", 0.3741, 0.3757, 0.9857], ["O", 0.6567, 0.9563, 0.54], ["O", 0.2282, 0.1999, 0.4521], ["O", 0.7076, 0.8505, 0.6099], ["O", 0.8691, 0.8755, 0.4303], ["O", 0.8795, 0.3753, 0.9848], ["O", 0.2426, 0.0305, 0.5181], ["O", 0.3277, 0.0977, 0.634], ["O", 0.9811, 0.2333, 0.5957], ["O", 0.3219, 0.6645, 0.8396], ["O", 0.4342, 0.8453, 0.5134], ["O", 0.7362, 0.1618, 0.9111], ["O", 0.0899, 0.7033, 0.6565], ["Si", 0.0112, 0.1002, 0.6168], ["O", 0.1009, 0.5937, 0.4334], ["Ti", 0.7484, 0.8098, 0.6692], ["O", 0.7466, 0.4251, 0.7069], ["Si", 0.9054, 0.8809, 0.8436], ["O", 0.8755, 0.3515, 0.5291], ["O", 0.5434, 0.3338, 0.7407], ["Si", 0.3073, 0.7387, 0.7964], ["O", 0.4447, 0.8079, 0.8893], ["O", 0.0848, 0.2486, 0.9629], ["O", 0.4522, 0.2923, 0.609]]}, "definitions": "The barrier for holes is the channel's valence edge less the insulator's, and that for electrons is the insulator's conduction edge less the channel's. By our own rule, the glass's valence edge passes over one filled level for every 20 anions, which in oxides usually puts it 0.2 to 0.7 eV under the highest, and with nitrogen can put it further. Its conduction edge passes over up to as many empty levels that are spread over fewer than ten atoms.", "notes_on_the_results": {"why_null": "Most of this design's stacks have no gap, so charge can cross their interfaces and pin the line-up. The mean barriers are left null, as are those of each stack with no gap."}, "run_times": ["r²SCAN and HSE06 on the channel's crystal in our DFT code (8 atoms): 26 s on 16 vCPUs (Intel Xeon).", "melt, quench and vibrations of the glass with PET-MAD, 6 runs (111 atoms): 844 to 1,694 s each on 4 vCPUs (AMD EPYC, Intel Xeon).", "r²SCAN relaxation of the glass in our DFT code, 6 runs (111 atoms): 128 to 650 s each on 16 vCPUs (AMD EPYC).", "levels of the glass in our DFT code, once with HSE06 and twice with dielectric-dependent PBE0, 6 runs (111 atoms): 292 to 588 s each on 16 vCPUs (AMD EPYC, Intel Xeon).", "melt and quench of the insulator on the channel with PET-MAD, 10 runs (224 atoms): 912 to 1,207 s each on 16 vCPUs (AMD EPYC, Intel Xeon).", "r²SCAN relaxation of the stack in our DFT code, 10 runs (224 atoms): 100 to 303 s each on 16 vCPUs (AMD EPYC, Intel Xeon)."]}